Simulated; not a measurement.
{"formula": "Sr2Pd3AgGa4", "space_group": "P-4m2", "property": "relaxed structure and formation energy", "method": {"name": "r²SCAN", "program": "dft", "known_error": "On alloys and other crystals with few anions or none in our tests, it missed measured formation enthalpies by 0.05 eV per atom and volumes by 1.5% on average. Its competing phases and elements may have used any of our builds. Put on one zero, their energies agreed within 0.13 meV per atom in nine of ten, but about one magnetic run in fifty ended in another state."}, "notes": ["A learned potential took the relaxation's first steps, and DFT finished it. No distortion of lower symmetry was looked for, except any that an order of spins or orbitals brings, so the crystal may be unstable against one.", "The hull is built from a list of measured and predicted phases of these elements, in the same method. Most of those were relaxed by a learned potential and then loosely by DFT, which in a few left the potential's cell as it was.", "In our tests the cohesive energies of 22 transition metals missed by 0.4 eV per atom on average, and a compound carries its elements' errors in proportion.", "The states at the Fermi level are averaged over about 0.1 eV.", "A label such as Pd1 counts that element's sites, in the structure's order.", "The formation energy is relative to fcc Sr (ferromagnetic in r²SCAN, unlike the real metal; the moments lower that metal by about 8 meV per Sr atom), fcc Pd (ferromagnetic in r²SCAN, unlike the real metal; the moments lower that metal by about 10 meV per Pd atom), fcc Ag and α-Ga.", "Our list of phases has no other structure of this formula, so none was compared."], "structure": {"cell": {"a": 4.494, "c": 10.088}, "sites": [["Sr", "2g", 0, 0.5, 0.2499], ["Pd", "1a", 0, 0, 0], ["Pd", "2g", 0, 0.5, 0.6232], ["Ag", "1b", 0.5, 0.5, 0], ["Ga", "1c", 0.5, 0.5, 0.5], ["Ga", "1d", 0, 0, 0.5], ["Ga", "2g", 0, 0.5, 0.8734]], "relaxed_in": "r²SCAN", "before_relaxation": {"source": "a calculated one from the Alexandria database", "space_group": "P-4m2", "cell": {"a": 4.529, "c": 10.219}, "sites": [["Sr", "2g", 0, 0.5, 0.25], ["Pd", "1a", 0, 0, 0], ["Pd", "2g", 0, 0.5, 0.6234], ["Ag", "1b", 0.5, 0.5, 0], ["Ga", "1c", 0.5, 0.5, 0.5], ["Ga", "1d", 0, 0, 0.5], ["Ga", "2g", 0, 0.5, 0.872]]}}, "values": {"formation_energy_eV_per_atom": -0.636, "energy_above_hull_meV_per_atom": 37, "cohesive_energy_eV_per_atom": 3.65, "band_gap_eV": 0.0, "states_at_fermi_level_per_eV_per_atom": 0.49, "unenhanced_sommerfeld_coefficient_mJ_per_K2_per_mol_of_atoms": 1.15, "density_g_per_cm3": 7.18, "volume_Å3_per_atom": 20.38, "magnetic_order": "none", "dimensions_of_bonding": 3, "is_polar": false, "nearest_neighbours_Å": {"Pd–Ga": 2.52, "Ag–Ga": 2.58, "Sr–Pd": 3.38}, "neighbours": {"Sr": "6 Pd (2 at 3.38 and 4 at 3.43 Å), 2 Ag at 3.38 Å and 8 Ga (4 at 3.38 and 4 at 3.41 Å)", "Pd1": "4 Ga at 2.58 Å, 4 Ag at 3.18 Å and 4 Sr at 3.38 Å [distorted cuboctahedron]", "Pd2": "5 Ga (1 at 2.52 and 4 at 2.57 Å) and 4 Sr at 3.43 Å", "Ag": "4 Ga at 2.58 Å, 4 Pd at 3.18 Å and 4 Sr at 3.38 Å [distorted cuboctahedron]", "Ga1 and Ga2": "4 Pd at 2.57 Å, 4 Ga at 3.18 Å and 4 Sr at 3.38 Å", "Ga3": "3 Pd (1 at 2.52 and 2 at 2.58 Å), 2 Ag at 2.58 Å and 4 Sr at 3.41 Å"}, "lowest_mixture_of_other_formulas": [{"formula": "SrPd3Ga2", "space_group": "P6/mmm", "share_of_atoms": 0.52, "formation_energy_eV_per_atom": -0.812, "structure_is_from": "OQMD"}, {"formula": "SrPdGa3", "space_group": "Cmcm", "share_of_atoms": 0.2, "formation_energy_eV_per_atom": -0.659, "structure_is_from": "the Materials Project"}, {"formula": "SrGa2", "space_group": "P6/mmm", "share_of_atoms": 0.16, "formation_energy_eV_per_atom": -0.602, "structure_is_from": "the Materials Project"}, {"formula": "SrAg5", "space_group": "P6/mmm", "share_of_atoms": 0.12, "formation_energy_eV_per_atom": -0.181, "structure_is_from": "the Materials Project"}], "energy_above_that_mixture_meV_per_atom": 37}, "notes_on_the_results": {"notes": ["No lower state came from starting with parallel or opposed spins."]}, "run_times": {"relaxation_and_ground_state": ["The learned potential PET-MAD, first guess at the structure, which DFT may not use (10 atoms): 15 s on 4 vCPUs (AMD EPYC).", "r²SCAN single point, 9 runs (10 atoms): from 13 s (192 k-points, light settings) to 30 s (192 k-points, spin-polarised, light settings) on 4 vCPUs (AMD EPYC), summing to 3.3 min.", "r²SCAN single point, 3 runs (20 atoms, spin-polarised, light settings): from 21 s (98 k-points) to 25 s (96 k-points) on 16 vCPUs (AMD EPYC), summing to 69 s.", "r²SCAN relaxation (10 atoms, 196 k-points, 5 steps): 13 s on 16 vCPUs (AMD EPYC).", "r²SCAN single point with band energies (10 atoms, 216 k-points, bands at 115 k-points): 13 s on 16 vCPUs (AMD EPYC).", "Together these used 39 vCPU-minutes."]}}